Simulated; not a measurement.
{"material": "amorphous Si₇₃Mg₂₇ oxynitride with 23% N", "family": "silicate glasses and oxynitrides", "design": {"base": "Si", "second": "Mg", "second_percent": 27, "third": null, "third_percent": 0, "fourth": null, "fourth_percent": 0, "nitrogen": 23}, "nominal_atomic_percent": {"Mg": 10.58, "N": 13.99, "O": 46.82, "Si": 28.61}, "method": "One cell of this glass, which learned potentials quenched from the melt and DFT then relaxed. One cell's values scatter about the glass's. Springs kept the hot anions from pairing. So fast a quench leaves more disorder than a real glass has, and the composition may really crystallise or unmix. VASP then calculated the cells in r²SCAN+rVV10 at one k-point, without spin. A cell counts as relaxed if no force is over 0.15 eV/Å. A learned potential proposes how the ions follow a strain or a field, and directions in which it slides are pinned. That can leave one cell's modulus a fifth too high. The moduli are Voigt's averages, an upper bound. Neighbours are counted within 1.32 times the cation's usual distance to its three nearest anions, and their means are over the cations. The mean bond length averages each kind of bond's median. The formation energy is from the elements' crystals and molecules, whose runs had their own cutoff and k-meshes, with no correction. The electrons' responses are plain r²SCAN's. The spectrum is of independent electrons on a finer mesh, with the empty bands raised by HSE06's shift. Tauc's line is fitted where α is 30,000 to 200,000 per cm, and no gap is given where it ends well below the cells' lowest transitions. The index is at 633 nm, from ε∞ in a finite field, with that spectrum's dispersion.", "check_against_measurements": {"summary": "Against measurements on dense films and bulk glasses of oxides and oxynitrides, this method's mean error, and its root-mean-square error in a change, were: density 1% low and 5% (45 cases); Young's modulus 18% low and 21% (29 cases); index 1% high and 3% (34 cases); dielectric constant κ 3% low and 37% (76 cases); Tauc gap 13% low and 23% (31 cases, and 1 with no value). Over amorphous materials of all sorts, they were 1% high and 2% for 50 bond lengths, and 1% high and 13% for 53 coordination numbers. No formation energy or thermal conductivity was compared.", "properties": {"density": {"bar": "met", "least_change_taken_as_resolved": "12%"}, "Young's modulus": {"bar": "missed, with an error in a change of 21% (23% among films), against a bar of 11% and 64% for predicting no change", "least_change_taken_as_resolved": "26%"}, "refractive index": {"bar": "missed, with an error in a change of 4.1% among films, against a bar of 3.5% and 19% for predicting no change", "least_change_taken_as_resolved": "7%"}, "dielectric constant κ": {"bar": "missed, with an error in a change of 37% (45% among films), against a bar of 15% and 90% for predicting no change", "least_change_taken_as_resolved": "45%"}, "Tauc gap": {"bar": "missed, with an error in a change of 23%, against a bar of 9% and 39% for predicting no change", "least_change_taken_as_resolved": "26%"}, "mean bond length": {"bar": "missed, with an error in a change of 2.7% among films, against a bar of 2% and 22% for predicting no change", "least_change_taken_as_resolved": "4%"}, "mean coordination number": {"bar": "missed, with an error in a change of 13% (15% among films), against a bar of 10% and 69% for predicting no change", "least_change_taken_as_resolved": "17%"}}}, "atoms_in_the_cell": {"Mg": 10, "N": 14, "O": 47, "Si": 29}, "density_g_per_cm3": 2.687, "youngs_modulus_gpa": 121.09, "mean_coordination": 4.128, "mean_bond_length_angstrom": 1.772, "formation_energy_ev_per_atom": -2.487, "static_dielectric_constant": 6.317, "refractive_index": 1.656, "tauc_gap_ev": 5.544, "bulk_modulus_gpa": 75.053, "shear_modulus_gpa": 49.179, "electronic_dielectric_constant": 2.698, "hse06_gap_between_levels_at_gamma_ev": 4.497, "failures": [], "structure_from_the_learned_potential": {"cubic_cell_side_angstrom": 10.78, "positions_angstrom": {"Mg": [[2.402, 2.638, 6.419], [10.237, 4.129, 0.418], [4.353, 5.625, 6.31], [5.225, 4.962, 3.076], [7.923, 10.074, 4.159], [0.564, 2.112, 8.26], [3.106, 3.783, 9.097], [4.191, 7.985, 4.064], [0.733, 8.2, 0.083], [1.124, 9.112, 3.154]], "N": [[9.615, 4.747, 2.223], [6.815, 4.78, 1.904], [5.743, 3.347, 4.31], [8.934, 5.613, 7.992], [9.732, 2.962, 9.397], [1.22, 4.159, 1.435], [7.422, 7.823, 8.582], [7.219, 7.274, 0.604], [6.152, 9.917, 1.347], [6.555, 0.668, 3.576], [9.814, 7.493, 10.063], [3.576, 1.544, 5.039], [7.201, 8.229, 3.411], [9.757, 0.514, 4.25]], "O": [[4.138, 10.115, 3.319], [4.884, 7.691, 2.002], [7.976, 5.511, 4.229], [10.359, 0.623, 10.099], [3.423, 4.053, 5.548], [6.889, 10.007, 6.867], [5.514, 1.204, 7.744], [3.521, 3.613, 2.987], [0.038, 9.986, 6.35], [0.163, 3.007, 3.768], [4.305, 1.005, 10.115], [2.523, 7.847, 2.807], [8.443, 4.916, 10.483], [8.296, 9.55, 10.593], [2.583, 7.739, 0.203], [0.75, 7.924, 4.932], [4.415, 1.296, 1.814], [4.92, 8.296, 7.527], [0.973, 5.789, 6.305], [3.686, 9.521, 5.592], [0.691, 1.644, 6.313], [0.752, 6.03, 8.919], [1.893, 1.082, 0.655], [8.317, 0.932, 8.204], [2.034, 8.39, 7.264], [1.629, 10.632, 4.361], [10.164, 1.52, 1.746], [8.284, 2.808, 3.539], [3.489, 10.302, 8.138], [7.642, 1.171, 10.653], [0.463, 9.781, 1.357], [3.405, 3.241, 0.327], [4.738, 3.585, 8.28], [5.506, 6.431, 4.508], [10.257, 7.781, 7.367], [6.094, 9.976, 9.383], [3.177, 5.673, 7.974], [1.427, 3.807, 7.923], [6.203, 5.613, 7.426], [1.079, 5.539, 3.748], [3.622, 5.633, 1.582], [3.119, 6.776, 5.195], [7.376, 1.686, 5.874], [7.595, 7.286, 5.981], [7.289, 3.529, 8.521], [2.775, 1.886, 8.274], [5.943, 5.227, 10.065]], "Si": [[4.112, 3.031, 4.485], [9.799, 1.928, 3.328], [6.461, 8.239, 1.852], [0.329, 4.409, 2.857], [8.143, 4.558, 2.912], [8.225, 7.987, 10.167], [0.59, 8.499, 6.492], [10.116, 6.747, 8.609], [5.38, 0.168, 2.516], [1.59, 6.437, 4.954], [0.332, 0.534, 0.817], [8.661, 4.226, 8.98], [5.955, 4.462, 8.624], [4.094, 0.976, 8.505], [2.839, 4.184, 1.613], [7.065, 5.537, 0.453], [3.516, 9.061, 7.158], [8.929, 1.439, 9.638], [6.838, 2.119, 4.359], [7.091, 6.873, 4.463], [1.644, 5.389, 7.713], [0.284, 0.444, 5.328], [7.578, 6.554, 7.431], [7.007, 0.852, 7.204], [3.455, 1.588, 0.559], [6.951, 10.445, 10.711], [6.32, 9.017, 8.075], [3.328, 7.28, 1.51], [3.3, 0.019, 4.592]]}}, "structure_relaxed_by_dft": {"cubic_cell_side_angstrom": 10.742, "positions_angstrom": {"Mg": [[2.407, 2.637, 6.418], [10.196, 4.198, 0.387], [4.349, 5.634, 6.262], [5.197, 4.954, 3.069], [7.916, 10.034, 4.15], [0.589, 2.083, 8.254], [3.101, 3.778, 9.083], [4.166, 7.975, 4.037], [0.754, 8.185, 0.062], [1.068, 9.077, 3.144]], "N": [[9.567, 4.733, 2.209], [6.769, 4.743, 1.881], [5.722, 3.351, 4.308], [8.915, 5.575, 7.944], [9.701, 2.958, 9.371], [1.213, 4.172, 1.407], [7.411, 7.781, 8.55], [7.167, 7.243, 0.589], [6.135, 9.89, 1.345], [6.538, 0.66, 3.587], [9.785, 7.43, 10.06], [3.558, 1.545, 5.033], [7.189, 8.199, 3.393], [9.722, 0.51, 4.234]], "O": [[4.134, 10.059, 3.326], [4.864, 7.673, 2.013], [7.925, 5.472, 4.213], [10.349, 0.616, 10.043], [3.398, 4.066, 5.531], [6.869, 9.963, 6.829], [5.493, 1.185, 7.717], [3.499, 3.615, 2.982], [0.034, 9.965, 6.35], [0.171, 2.992, 3.738], [4.322, 0.995, 10.104], [2.488, 7.827, 2.777], [8.385, 4.903, 10.427], [8.283, 9.516, 10.56], [2.606, 7.722, 0.157], [0.723, 7.906, 4.917], [4.397, 1.298, 1.844], [4.912, 8.244, 7.493], [0.965, 5.776, 6.285], [3.666, 9.497, 5.598], [0.7, 1.648, 6.297], [0.759, 5.991, 8.903], [1.895, 1.083, 0.659], [8.3, 0.911, 8.18], [2.016, 8.349, 7.257], [1.619, 10.586, 4.346], [10.118, 1.506, 1.724], [8.252, 2.796, 3.519], [3.48, 10.237, 8.154], [7.623, 1.179, 10.624], [0.456, 9.739, 1.347], [3.413, 3.235, 0.329], [4.699, 3.551, 8.205], [5.481, 6.42, 4.496], [10.209, 7.759, 7.363], [6.084, 9.935, 9.346], [3.187, 5.679, 7.942], [1.443, 3.791, 7.897], [6.187, 5.582, 7.373], [1.075, 5.527, 3.722], [3.62, 5.626, 1.567], [3.099, 6.786, 5.177], [7.367, 1.7, 5.869], [7.581, 7.269, 5.955], [7.25, 3.498, 8.47], [2.752, 1.855, 8.282], [5.884, 5.188, 10.007]], "Si": [[4.092, 3.03, 4.482], [9.761, 1.917, 3.305], [6.441, 8.213, 1.84], [0.321, 4.395, 2.832], [8.094, 4.526, 2.89], [8.202, 7.95, 10.138], [0.575, 8.476, 6.485], [10.084, 6.708, 8.593], [5.369, 0.163, 2.525], [1.574, 6.424, 4.931], [0.336, 0.53, 0.807], [8.622, 4.198, 8.931], [5.915, 4.429, 8.562], [4.084, 0.956, 8.495], [2.83, 4.183, 1.605], [7.003, 5.51, 0.435], [3.501, 9.008, 7.154], [8.911, 1.435, 9.607], [6.81, 2.118, 4.359], [7.071, 6.851, 4.445], [1.654, 5.376, 7.685], [0.283, 0.45, 5.314], [7.568, 6.521, 7.394], [6.99, 0.845, 7.18], [3.458, 1.583, 0.574], [6.935, 10.413, 10.675], [6.31, 8.971, 8.043], [3.318, 7.27, 1.489], [3.287, 0.019, 4.586]]}}, "run_times": ["melt and quench on the learned potential PET-MAD-S 1.6 (with VASP's single points, to correct its pressure), 6 runs (99 to 102 atoms): 2,831 to 7,971 s each on 4 vCPUs (AMD EPYC, Intel Xeon).", "r²SCAN+rVV10 relaxation in VASP, 6 runs (99 to 102 atoms): 210 to 701 s each on 16 vCPUs (AMD EPYC, Intel Xeon).", "r²SCAN response to a field in VASP, 4 runs (99 to 102 atoms): 970 to 1,853 s each on 16 vCPUs (AMD EPYC).", "r²SCAN+rVV10 force constants in VASP, 4 runs (99 to 102 atoms): 534 to 832 s each on 16 vCPUs (AMD EPYC).", "r²SCAN+rVV10 elastic constants in VASP, 6 runs (99 to 102 atoms): 567 to 904 s each on 16 vCPUs (AMD EPYC, Intel Xeon).", "HSE06 levels in VASP, 4 runs (99 to 102 atoms): 84 to 164 s each on 16 vCPUs (AMD EPYC, Intel Xeon).", "r²SCAN optical spectrum in VASP, 4 runs (99 to 102 atoms): 337 to 679 s each on 16 vCPUs (AMD EPYC, Intel Xeon).", "r²SCAN response to a field in VASP (again, by damped steps, as the Born charges had missed their sum rule) (100 atoms): 1,496 s on 16 vCPUs (AMD EPYC)."]}